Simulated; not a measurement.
{"formula": "FeGa3", "space_group": "P4_2/mnm", "property": "relaxed structure and ground state", "method": {"name": "B3LYP", "program": "dft", "in_general": "The crystal is relaxed with density functional theory in a plane-wave PAW code, using B3LYP, a hybrid functional that was fitted to molecules, with a fifth of exact exchange, with spin. DFT starts from a learned potential's guess (PET-MAD or PET-OMat) where that lies near the starting structure, and from the starting structure too where the guess goes far. A few collinear magnetic orders are tried wherever a moment survives, and the relaxation keeps the starting symmetry unless such an order lowers it. All this is at 0 K, for perfectly ordered crystals, without zero-point energy, spin–orbit coupling, a Hubbard U or long-range dispersion forces. Here r²SCAN relaxes each crystal first and searches its magnetic orders. B3LYP then relaxes it again on a coarser k-mesh, and its energy is corrected to the usual mesh by the change that r²SCAN shows between the two. In HSE06, where we tested it, that leaves an error of about 2 meV per atom in an insulator, and up to 20 in a metal. Where both functionals give a crystal no moments and a gap of over 0.15 eV, and r²SCAN shows that the coarser mesh displaces its structure, that is corrected in the same way."}, "values": {"volume_Å3_per_atom": 16.24, "density_g_per_cm3": 6.77, "formation_energy_eV_per_atom": 0.019, "band_gap_eV": 1.43, "least_direct_gap_eV": 1.91, "magnetic_order": "none"}, "structure": {"cell": {"a": 6.268, "c": 6.615}, "sites": [["Fe", "4f", 0.1591, 0.1591, 0], ["Ga", "4c", 0, 0.5, 0], ["Ga", "8j", 0.3464, 0.3464, 0.2639]], "relaxed_in": "B3LYP", "starting_structure": "a measured one from the Crystallography Open Database", "before_relaxation": {"space_group": "P4_2/mnm", "cell": {"a": 6.263, "c": 6.555}, "sites": [["Fe", "4f", 0.1563, 0.1563, 0], ["Ga", "4c", 0, 0.5, 0], ["Ga", "8j", 0.3444, 0.3444, 0.262]]}}, "measured": ["Measured at an unlisted temperature: a = 6.263 Å and c = 6.555 Å (Häussermann et al., Journal of Solid State Chemistry 165, 94, 2002; COD 1534868). The relaxed volume is 1.1% larger. In the measured cell, the relaxed fractional coordinates put every atom within 0.03 Å of its measured place."], "notes_on_the_results": {"notes": ["Relaxed FeGa₃: space group P4_2/mnm, 16 atoms in the primitive cell, 16.24 Å³ per atom, 6.77 g/cm³", "Neighbours: Fe has 8 Ga (2 at 2.36, 2 at 2.41 and 4 at 2.51 Å) and 1 Fe at 2.82 Å. Ga1 has 2 Fe at 2.36 Å (180° apart) and 8 Ga (4 at 2.84 and 4 at 2.95 Å). Ga2 has 3 Fe (1 at 2.41 and 2 at 2.51 Å) and 5 Ga (1 at 2.72, 2 at 2.84 and 2 at 2.95 Å).", "Formation energy: 0.019 eV per atom, from ferromagnetic bcc Fe (space group Im-3m) and α-Ga (space group Cmce).", "Magnetism: no moments. No lower state with moments came from a search in r²SCAN, or from a start with high spins in B3LYP.", "r²SCAN had relaxed the crystal to 15.53 Å³ per atom.", "Band gap (B3LYP): 1.43 eV, indirect, from a point near k = (0.48, 0.37, 0.5) to a point near k = (0, 0, 0.39). The least direct gap is 1.91 eV, at a point near k = (0.48, 0.37, 0.5). On this structure r²SCAN's gap is 0.69 eV, and its least direct gap is 0.93 eV. Here k is in the reciprocal axes of the conventional cell."]}, "run_times": {"this_calculation": ["r²SCAN single point, 5 runs (16 atoms): from 15 s (32 k-points) to 5.2 min (36 k-points, spin-polarised) on 4 vCPUs (Intel Xeon), summing to 7.5 min.", "r²SCAN relaxation (16 atoms, 5×5×5 k-mesh, 5 steps): 16 s on 16 vCPUs (AMD EPYC).", "B3LYP single point, 4 runs (16 atoms): from 39 s (54 k-points) to 5.6 min (32 k-points, spin-polarised) on 16 vCPUs, summing to 10 min.", "B3LYP relaxation (16 atoms, 32 k-points, 5 steps): 2.6 min on 16 vCPUs (AMD EPYC).", "r²SCAN single point with band energies (16 atoms, 5×5×5 k-mesh, bands at 60 k-points): 9 s on 16 vCPUs (AMD EPYC).", "r²SCAN single point with band energies, 2 runs (16 atoms, 5×5×5 k-mesh): 30 s (bands at 16 k-points) and 36 s (bands at 28 k-points) on 4 vCPUs (Intel Xeon).", "B3LYP single point with band energies (16 atoms, 54 k-points, bands at 6 k-points): 2.6 min on 16 vCPUs (AMD EPYC).", "Together these used 4.9 vCPU-hours."]}}